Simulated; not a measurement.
{"formula": "SrBi2ZrO6", "space_group": "R3", "property": "relaxed structure and formation energy", "method": {"name": "r²SCAN", "program": "dft", "known_error": "On oxides and halides in our tests, it missed measured formation enthalpies by 0.07 eV per atom and volumes by 1% on average. Its competing phases and elements may have used any of our builds. Put on one zero, their energies agreed within 0.13 meV per atom in nine of ten, but about one magnetic run in fifty ended in another state."}, "notes": ["The values with spin–orbit coupling rest on a further run, with no atom moved. All the others leave it out. In our tests on four compounds of Pb, formation energies lay 0.12 eV per atom below measured enthalpies on average without the coupling, and 0.03 below with it.", "The hull is built from a list of measured and predicted phases of these elements, in the same method. Most of those were relaxed by a learned potential and then loosely by DFT, which in a few left the potential's cell as it was.", "In our tests the cohesive energies of 22 transition metals missed by 0.4 eV per atom on average, and a compound carries its elements' errors in proportion.", "Without spin–orbit coupling, which lowers free atoms of Tl, Pb, Bi and Po, the cohesive energy is too high.", "A label such as Bi1 counts that element's sites, in the structure's order.", "Our list of phases has no other structure of this formula, so none was compared.", "With spin–orbit coupling a gap in r²SCAN is usually too narrow, so it needn't be nearer the real one than the gap without."], "caution": "Some of these results are doubtful; see the notes after them.", "values": {"formation_energy_eV_per_atom": -2.346, "energy_above_hull_meV_per_atom": 92, "cohesive_energy_eV_per_atom": 5.26, "band_gap_eV": 3.54, "gap_is_direct": false, "least_direct_gap_eV": 3.6, "density_g_per_cm3": 7.25, "volume_Å3_per_atom": 15.87, "magnetic_order": "none", "formation_energy_with_spin_orbit_eV_per_atom": -2.254, "band_gap_with_spin_orbit_eV": 2.87, "least_direct_gap_with_spin_orbit_eV": 2.9, "dimensions_of_bonding": 3, "is_polar": true, "nearest_neighbours_Å": {"Zr–O": 2.05, "Bi–O": 2.21, "Sr–O": 2.42}, "neighbours": {"Bi1": "6 O (3 at 2.21 and 3 at 2.65 Å) [distorted BiO₃ trigonal pyramid]", "Bi2": "6 O (3 at 2.34 and 3 at 2.44 Å)", "Sr": "6 O (3 at 2.42 and 3 at 2.58 Å) [SrO₆ octahedron, angles 74 to 111°]", "Zr": "6 O (3 at 2.05 and 3 at 2.22 Å) [ZrO₆ octahedron, angles 75 to 104°]", "O1": "2 Bi at 2.21 and 2.44 Å, 1 Zr at 2.22 Å and 1 Sr at 2.42 Å", "O2": "1 Zr at 2.05 Å, 2 Bi at 2.34 and 2.65 Å and 1 Sr at 2.58 Å"}, "shortest_distances_of_other_pairs_Å": {"Bi–Zr": 3.15, "Bi–Sr": 3.35}, "lowest_mixture_of_other_formulas": [{"formula": "Bi2O3", "space_group": "P2_1/c", "share_of_atoms": 0.5, "formation_energy_eV_per_atom": -1.284, "structure_is_from": "the Materials Project"}, {"formula": "SrZrO3", "space_group": "Pnma", "share_of_atoms": 0.5, "formation_energy_eV_per_atom": -3.592, "structure_is_from": "the Materials Project"}], "energy_above_that_mixture_meV_per_atom": 92}, "structure": {"cell": {"a": 6.033, "c": 15.103}, "sites": [["Bi", "3a", 0, 0, 0], ["Bi", "3a", 0, 0, 0.4985], ["Sr", "3a", 0, 0, 0.7202], ["Zr", "3a", 0, 0, 0.2084], ["O", "9b", 0.0729, 0.4113, 0.7704], ["O", "9b", 0.0745, 0.7333, 0.264]], "relaxed_in": "r²SCAN", "before_relaxation": {"source": "a guess, made by putting other elements into a known structure and scaling its cell", "space_group": "R3", "cell": {"a": 6.102, "c": 15.334}, "sites": [["Bi", "3a", 0, 0, 0], ["Bi", "3a", 0, 0, 0.4928], ["Sr", "3a", 0, 0, 0.7171], ["Zr", "3a", 0, 0, 0.2183], ["O", "9b", 0.0968, 0.3621, 0.7832], ["O", "9b", 0.1012, 0.7647, 0.2807]]}}, "notes_on_the_results": {"notes": ["DFT reaches this structure both by itself and after a learned potential has taken the relaxation's first steps. No distortion of lower symmetry was looked for, except any that an order of spins or orbitals brings, so the crystal may be unstable against one.", "In a separate calculation of its elastic constants at 0 K, a strain lowered the structure's energy, so it came out mechanically unstable. These values are for it undistorted.", "The crystal's relaxation moved far from the starting structure.", "Through its 6 O, Bi1 shares a face with 1 Zr, edges with 3 Sr, and corners with 6 Bi (Bi–O–Bi 119 to 135°) and 3 Zr. Through its 6 O, Bi2 shares a face with 1 Sr, edges with 3 Zr, and corners with 6 Bi (Bi–O–Bi 119 to 135°) and 3 Sr. Through its 6 O, Sr shares a face with 1 Bi, edges with 3 Bi, and corners with 3 Bi and 6 Zr. Through its 6 O, Zr shares a face with 1 Bi, edges with 3 Bi, and corners with 3 Bi and 6 Sr.", "The formation energy is relative to fcc Sr (ferromagnetic in r²SCAN, unlike the real metal; the moments lower that metal by about 8 meV per Sr atom), rhombohedral Bi, ω-Zr (lower in r²SCAN than its usual form) and O₂ molecules.", "No moments survive from a start with parallel spins.", "The band gap is indirect, from a point near k = (0.65, −0.41, 0.46) to the zone-boundary point k = (0, 0.5, 1). The least direct gap lies at a point near k = (0.14, 0.38, 1.05). Here k is in the reciprocal axes of the conventional cell.", "Without spin–orbit coupling, a wide gap in r²SCAN of an oxide of Bi is typically within about 10% of the measured edge of absorption."]}, "run_times": {"relaxation_and_ground_state": ["r²SCAN single point, 4 runs (10 atoms): from 9 s (50 k-points) to 17 s (6×6×6 k-mesh) on 4 vCPUs (AMD EPYC), summing to 51 s.", "r²SCAN relaxation, 2 runs (10 atoms, 8 steps): 18 s (50 k-points) and 20 s (4×4×4 k-mesh) on 4 vCPUs (AMD EPYC).", "r²SCAN single point with band energies, 2 runs (10 atoms, 4×4×4 k-mesh): 17 s (bands at 39 k-points) and 24 s (bands at 81 k-points) on 4 vCPUs (Intel Xeon).", "r²SCAN+SOC single point with band energies, 2 runs (10 atoms, 50 k-points): 9 s (bands at 12 k-points) and 20 s (with a search for the band edges over many further k-points) on 16 vCPUs (AMD EPYC).", "Together these used 16 vCPU-minutes."]}}